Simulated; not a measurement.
{"formula": "Co2FeF8", "space_group": "Fmm2", "property": "effective masses", "method": {"name": "r²SCAN+U without spin–orbit coupling or phonons, as the bare bands' conductivity masses, averaged over each edge's carriers at 300 K", "program": "The DFT code and BoltzTraP2 26.3.1"}, "notes": ["A carrier's mass is the harmonic mean over directions.", "The distance to the next band is the least at one k-point, among the states within 0.1 eV of the edge.", "The moments are held in their order, which a real crystal may have lost at 300 K. Another order, even of nearly the same energy, can halve or double a heavy mass.", "Values are capped at 50 mₑ. A heavier mass is only rough, and the interpolation's noise can make it far too light.", "These masses can depend strongly on the U, and with the same U two codes differed by a quarter in one of our tests. Real carriers in such a crystal may hop as small polarons, which are left out.", "The remaining notes are on the crystal's structure and ground state.", "In our tests on five chlorides and bromides, the gap in r²SCAN with a U was up to 1.5 eV too narrow. We have tested no fluoride, whose gap may be several eV too narrow.", "r²SCAN+U can choose the wrong magnetic order, or give one to a crystal that really has none.", "With a U, an order of the d orbitals can distort a crystal far more than it really does."], "caution": "Some of these results are doubtful; see the notes after them.", "values": {"electron_mass_mₑ": 9.3, "electron_masses_by_direction_mₑ": {"along a": 5.1, "along b": 7.8, "along c": "over 50"}, "electron_density_of_states_mass_mₑ": 7.1, "effective_density_of_conduction_states_at_300_K_per_cm3": 4.7e+20, "distance_to_the_next_conduction_band_of_its_spin_eV": 0.19, "hole_mass_mₑ": "over 50", "hole_masses_by_direction_mₑ": {"along a": "over 50", "along b": "over 50", "along c": "over 50"}, "hole_density_of_states_mass_mₑ": 36, "effective_density_of_valence_states_at_300_K_per_cm3": 5.5e+21, "distance_to_the_next_valence_band_of_its_spin_eV": 0.0}, "structure": {"cell": {"a": 6.49, "b": 6.65, "c": 11.134}, "sites": [["Co", "4a", 0, 0, 0], ["Co", "4a", 0, 0, 0.3407], ["Fe", "4a", 0, 0, 0.6459], ["F", "8c", 0, 0.2098, 0.1235], ["F", "8c", 0, 0.2122, 0.8904], ["F", "8d", 0.1998, 0, 0.5039], ["F", "8d", 0.2332, 0, 0.7466]], "relaxed_in": "r²SCAN+U (U = 2.3 eV on Co and 2.5 eV on Fe)", "starting_structure": "a calculated one from the Open Quantum Materials Database"}, "ground_state": {"method": "r²SCAN+U", "program": "dft", "energy_above_hull_meV_per_atom": 62, "magnetic_order": "antiferromagnetic"}, "notes_on_the_results": {"notes": ["Electrons: 5.14 mₑ along a, 7.75 along b and 2600 along c, with a harmonic mean of 9.26. Their density-of-states mass, with all bands and valleys, is 7.09 mₑ. At the edge's own wavevector, the next band of its spin lies 0.28 eV higher. Among the states within 0.1 eV of the edge, that vertical distance falls to about 0.19 eV.", "Holes: 55 mₑ along a, 63 along b and 14000 along c, with a harmonic mean of 88. Their density-of-states mass, with all bands and valleys, is 36.2 mₑ. At the edge's own wavevector, the next band of its spin lies 0.11 eV lower. Among the states within 0.1 eV of the edge, that vertical distance falls to zero.", "The gap of these bands, 1.00 eV, is well under HSE06's, 2.02, but HSE06 can overstate the gaps of such compounds, so either may be the nearer.", "The magnetic cell is twice as large as the crystal's primitive cell. That folds the bands, so the next band can be the same one, brought from another wavevector.", "The remaining notes are on the crystal's structure and ground state.", "The crystal's relaxation began in space group I-4 with 11 atoms in the primitive cell, and didn't keep that symmetry."], "on_the_method": {"known_error": "We have no test on magnets or on bands as narrow as its electrons' and holes', whose masses depend strongly on the functional and the U, and whose real carriers often hop as small polarons."}}, "run_times": {"this_property": ["r²SCAN+U single point with band energies, 5 runs (22 atoms, 180 k-points, spin-polarised): from 19 s (bands at 1 k-point) to 2.2 min (bands at 320 k-points) on 16 vCPUs (AMD EPYC), summing to 5.8 min.", "BoltzTraP2, band interpolation and Boltzmann transport (22 atoms, 8 bands, 151 irreducible k-points): 4 s on 4 vCPUs (AMD EPYC).", "Together these used 92 vCPU-minutes."]}}